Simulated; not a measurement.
{"formula": "SrAu2Sn2", "space_group": "I4/mmm", "property": "relaxed structure and formation energy", "method": {"name": "r²SCAN", "program": "dft", "known_error": "On alloys and other crystals with few anions or none in our tests, it missed measured formation enthalpies by 0.05 eV per atom and volumes by 1.5% on average. Its competing phases and elements may have used any of our builds. Put on one zero, their energies agreed within 0.13 meV per atom in nine of ten, but about one magnetic run in fifty ended in another state."}, "notes": ["A learned potential took the relaxation's first steps, and DFT finished it. No distortion of lower symmetry was looked for, except any that an order of spins or orbitals brings, so the crystal may be unstable against one.", "The values with spin–orbit coupling rest on a further run, with no atom moved. All the others leave it out.", "The hull is built from a list of measured and predicted phases of these elements, in the same method. Most of those were relaxed by a learned potential and then loosely by DFT, which in a few left the potential's cell as it was.", "In our tests the cohesive energies of 22 transition metals missed by 0.4 eV per atom on average, and a compound carries its elements' errors in proportion.", "The states at the Fermi level are averaged over about 0.1 eV.", "The formation energy is relative to fcc Sr (ferromagnetic in r²SCAN, unlike the real metal; the moments lower that metal by about 8 meV per Sr atom), fcc Au and grey Sn.", "r²SCAN puts grey tin, the reference for Sn, about 0.1 eV per atom too far below white tin, the metal (against the real difference in Mehl et al., arXiv:2010.07168). So a metal's formation energy can be about 0.1 eV too high for each Sn atom, as our fit to measured intermetallics also finds, with a wide scatter. That changes its energy above the hull only where elemental Sn is a competing phase."], "structure": {"cell": {"a": 4.613, "c": 11.92}, "sites": [["Sr", "2a", 0, 0, 0], ["Au", "4e", 0, 0, 0.3859], ["Sn", "4d", 0, 0.5, 0.25]], "relaxed_in": "r²SCAN", "before_relaxation": {"source": "a calculated one from the Alexandria database", "space_group": "I4/mmm", "cell": {"a": 4.568, "c": 12.482}, "sites": [["Sr", "2a", 0, 0, 0], ["Au", "4e", 0, 0, 0.3907], ["Sn", "4d", 0, 0.5, 0.25]]}}, "values": {"formation_energy_eV_per_atom": -0.537, "energy_above_hull_meV_per_atom": 48, "cohesive_energy_eV_per_atom": 3.57, "band_gap_eV": 0.0, "states_at_fermi_level_per_eV_per_atom": 0.39, "unenhanced_sommerfeld_coefficient_mJ_per_K2_per_mol_of_atoms": 0.93, "density_g_per_cm3": 9.41, "volume_Å3_per_atom": 25.37, "magnetic_order": "none", "formation_energy_with_spin_orbit_eV_per_atom": -0.546, "band_gap_with_spin_orbit_eV": 0.0, "states_at_fermi_level_with_spin_orbit_per_eV_per_atom": 0.41, "dimensions_of_bonding": 3, "is_polar": false, "nearest_neighbours_Å": {"Au–Au": 2.72, "Au–Sn": 2.82, "Sr–Au": 3.53}, "neighbours": {"Sr": "8 Au at 3.53 Å and 8 Sn at 3.77 Å", "Au": "1 Au at 2.72 Å, 4 Sn at 2.82 Å and 4 Sr at 3.53 Å", "Sn": "4 Au at 2.82 Å, 4 Sn at 3.26 Å and 4 Sr at 3.77 Å [distorted cuboctahedron]"}, "lowest_mixture_of_other_formulas": [{"formula": "Sr4Au7Sn9", "space_group": "P-4m2", "share_of_atoms": 0.571, "formation_energy_eV_per_atom": -0.542, "structure_is_from": "the Materials Project"}, {"formula": "SrAu3Sn2", "space_group": "C2/m", "share_of_atoms": 0.343, "formation_energy_eV_per_atom": -0.511, "structure_is_by_analogy": true}, {"formula": "SrAuSn", "space_group": "Pnma", "share_of_atoms": 0.086, "formation_energy_eV_per_atom": -0.815, "structure_is_from": "the Materials Project"}], "energy_above_that_mixture_meV_per_atom": 18}, "notes_on_the_results": {"notes": ["The crystal lies 48 meV per atom above another structure of this formula, one from the Materials Project in space group P4/nmm. That structure has a formation energy of −0.585 eV per atom and 25.3 Å³ per atom, and is listed with 10 atoms in its primitive cell. On its own mesh of k-points, that structure's gap is zero in r²SCAN. The Materials Project or the COD lists a sample in that space group.", "No lower state came from starting with parallel spins."]}, "run_times": {"relaxation_and_ground_state": ["The learned potential PET-MAD, first guess at the structure, which DFT may not use (5 atoms): 10 s on 4 vCPUs (AMD EPYC).", "r²SCAN single point, 5 runs (5 atoms): from 5 s (243 k-points, light settings) to 15 s (800 k-points) on 4 vCPUs (Intel Xeon), summing to 52 s.", "r²SCAN relaxation (5 atoms, 288 k-points, 7 steps): 23 s on 4 vCPUs (Intel Xeon).", "r²SCAN relaxation (5 atoms, 800 k-points, 5 steps): 12 s on 16 vCPUs (Intel Xeon).", "r²SCAN single point with band energies (5 atoms, 400 k-points, bands at 153 k-points): 34 s on 4 vCPUs (Intel Xeon).", "r²SCAN single point with density of states (5 atoms, 147 k-points, 1,176-point k-mesh for the density of states): 7 s on 4 vCPUs (AMD EPYC).", "r²SCAN+SOC single point with density of states (5 atoms, 147 k-points, 1,176-point k-mesh for the density of states): 12 s on 16 vCPUs (Intel Xeon).", "Together these used 15 vCPU-minutes."]}}